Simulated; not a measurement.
{"formula": "BaAgCu2F8", "space_group": "I-4", "property": "magnetic ordering temperature, exchange couplings and magnons", "method": {"name": "r²SCAN linear response, with a classical Monte Carlo", "program": "The DFT code and UppASD 6.0.2", "known_error": "Our tests had too few crystals with such spins to give its error, but a weak ferromagnet's temperature can be over ten times too high."}, "notes": ["These values belong to the calculated collinear order, which may well not be the real one, and another order would have others.", "The spins are turned slightly, with all the electrons free to relax, and the energy is mapped on E = −Σ J e·e over pairs of unit vectors, so a positive J favours parallel spins.", "The response is on a k-mesh of 600 points, with 132 empty bands and a smearing of 0.1 eV.", "The response leaves out the U with which the crystal was relaxed.", "The Curie–Weiss temperature is much rougher than an ordering temperature, and can have the wrong sign where couplings compete.", "An element's sites are numbered as they come in the structure.", "The remaining notes are on the crystal's structure and ground state.", "r²SCAN+U can choose the wrong magnetic order, or give one to a crystal that really has none."], "caution": "Some of these results are doubtful; see the notes after them.", "structure": {"cell": {"a": 5.724, "c": 9.81}, "sites": [["Ag", "2a", 0, 0, 0], ["Ba", "2c", 0, 0.5, 0.25], ["Cu", "2b", 0, 0, 0.5], ["Cu", "2d", 0, 0.5, 0.75], ["F", "8g", 0.0731, 0.1925, 0.7602], ["F", "8g", 0.1598, 0.7095, 0.4867]], "relaxed_in": "r²SCAN+U (U = 3 eV on Cu)", "starting_structure": "a calculated one from the Alexandria database"}, "values": {"curie_temperature_K": null}, "ground_state": {"method": "r²SCAN+U", "program": "dft", "energy_above_hull_meV_per_atom": 125, "magnetic_order": "ferrimagnetic", "kind_of_order_is_decided_in_this_method": false}, "notes_on_the_results": {"notes": ["This response gave KCuF₃ over four times its measured temperature, so for a fluoride with spins on Cu none of the figures below is given as a value.", "An oxide or a halide without a gap is often a false metal, whose couplings can be far from the real crystal's.", "In this calculation it is a metal. Its spins are Cu1 0.54 and Cu2 0.46 μB, with what they induce around them. The moment on Ag (0.20 μB) counts as induced, and not as a spin.", "The chief couplings in meV, each with the first atom's number of such neighbours: Cu1–Cu2 +0.08 (4 at 3.77 Å), +0.22 (4 at 6.85 Å), +0.09 (4 at 6.85 Å); Cu1–Cu1 +9.0 (4 at 5.72 Å), +2.8 (4 at 8.10 Å); Cu2–Cu2 +5.6 (4 at 5.72 Å), −0.21 (4 at 8.10 Å).", "All of one atom's couplings add up to: Cu1 +48.1, Cu2 +23.3 meV. The model fades them out between 7 and 14 Å, and each sum is of the faded ones, though the chief couplings are given whole.", "In the model this order is stable against every small turn, so no spiral, canting or other order lies lower.", "In a classical Monte Carlo (UppASD) it orders at 97 K, against 180 K in mean field. Near its ordering temperature its more weakly coupled spins have lost most of their order, which loosens the ties among the rest. So that temperature is from a second Monte Carlo, on a larger sample that is shaped for the stiffness left there. It is only an estimate, and may be the temperature at which the order spreads across one of that sample's layers. Moments this small change their size as they turn, which the model leaves out, so the temperatures may be wrong by a factor of two or more. The Curie–Weiss temperature is +146 K.", "Magnons, by UppASD's linear spin-wave theory without anisotropy: their band is 273 meV wide, and the stiffness D of ħω = Dq² is 357 meV Å², the geometric mean of three principal values that run from 27 to 1300. That is an exchange stiffness A of 0.89 pJ/m. The higher magnons would be broadened by the electrons' spin flips. The model holds these small moments at a fixed size, so its magnons may be far off.", "The remaining notes are on the crystal's structure and ground state.", "The magnetic order is undecided, since the lowest states are too close to rank with confidence.", "The crystal comes out as a metal with its U, which suits insulators: a U favours moments, and an order of charges or orbitals that would open a gap can be missed."]}, "run_times": {"this_property": ["r²SCAN single point (12 atoms, 5×5×5 k-mesh, spin-polarised, light settings): 46 s on 4 vCPUs (AMD EPYC).", "r²SCAN single point with exchange couplings (12 atoms, 600 k-points, spin-polarised): 16 min on 16 vCPUs (AMD EPYC).", "UppASD, classical Heisenberg Monte Carlo temperature scan with the model's ground state and spin waves (2 spins and 146 couplings per cell, supercells of some thousands of spins): 25 s on 16 vCPUs (Intel Xeon).", "UppASD, classical Heisenberg Monte Carlo temperature scan on a larger sample (a supercell of some tens of thousands of spins): 3.4 min on 16 vCPUs (AMD EPYC).", "Together these used 5.4 vCPU-hours."]}}